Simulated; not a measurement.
{"material": "La(111) on NbB(010) (CrB structure)", "family": "metal films on borides", "design": {"metal": "La(111)", "substrate": "NbB(010)"}, "interface": "La(111) on NbB(010) (CrB structure)", "metal_structure": "fcc", "model": "A clean film on a clean face, at 0 K. It is strained to a common cell with at least six of its atoms to a layer, and never to a smaller one or a multiple of that, even where the two lattices match, so it usually meets the face at many different sites. The work of adhesion is the work to part them, or twice the metal's surface energy if that is less. The contact angle follows from it by the Young–Dupré equation.", "method": "r²SCAN+rVV10 with PAW at 450 eV, in the DFT code. The learned potential PET-MAD searched for the face's reconstruction and the film's placing, and DFT relaxed the lowest that it found, with the ceramic's lower half held and the film's outer layers rigid. There is no dipole correction. Each material's crystal and surface energy, and an insulator's band edges, were calculated once beforehand, and aren't among this design's timed runs.", "check_against_measurements": {"summary": "The work of adhesion was compared with published wetting, mostly read at second hand (Samsonov 1973, Passerone 2006 and 2007, and others). Nearly all is of liquid drops, whose works were divided by 0.78, the median ratio of the liquids' measured tensions to the calculated surface energies. On 18 pairs, changes were 1.21 J/m² off, against 1.36 for predicting none. All 18 were calculated to wet fully, though 13 were measured at over 90°, perhaps on oxidised faces. Each value is then twice the metal's surface energy, whatever the substrate. With one disputed pair, Cu on TiB₂, the method is no better than predicting no change. The height is unchecked. Those pairs are all on TiB₂, ZrB₂ and HfB₂, so the other borides are unchecked, as are films of Sb, Bi and compounds.", "properties": {"work of adhesion": {"bar": "missed, with an error in a change of 1.21 J/m² where at most 0.45 was allowed, and 55% of signs right where 80% were needed", "least_change_taken_as_resolved": "1.3 J/m²"}}}, "work_of_adhesion_J_per_m2": 1.7, "work_to_part_J_per_m2": 3.06, "work_to_part_before_sides_relax_J_per_m2": 3.4, "work_to_part_by_PET_MAD_J_per_m2": 2.74, "given_back_as_sides_relax_J_per_m2": {"film": 0.3, "ceramic": 0.03}, "contact_angle_degrees": 0, "metal_surface_energy_J_per_m2": 0.85, "ceramic_surface_energy_mean_of_both_faces_J_per_m2": 3.72, "first_layer_above_highest_ceramic_atom_angstrom": 2.38, "first_layer_to_nearest_ceramic_atom": {"La–Nb": {"least_angstrom": 2.95, "mean_angstrom": 3.12, "film_atoms": 7, "film_atoms_near_the_least": 6, "near_means_within_angstrom": 0.35}, "La–B": {"least_angstrom": 3.17, "mean_angstrom": 3.21, "film_atoms": 7, "film_atoms_near_the_least": 7, "near_means_within_angstrom": 0.35}}, "in_the_top_angstrom_of_a_cell_of_the_bare_face": "1 Nb and 1 B", "area_angstrom2": 83.3, "film_principal_strains": [0.0176, -0.0125], "angle_as_laid_between_film_shortest_in_plane_bond_and_face_shortest_repeat_degrees": 30.7, "k_mesh": [4, 2, 1], "crystals": ["NbB is indexed in Cmcm, with a = 3.293 Å, b = 8.729 Å, c = 3.163 Å, as DFT relaxed it. It started from the Crystallography Open Database's entry 1511254, which PET-MAD relaxed first."], "structure_relaxed_by_PET_MAD": {"cell_angstrom": [[0.0, -6.326, 0.0], [13.172, -3.163, 0.0], [0.0, 0.0, 29.302]], "elements": ["Nb", "Nb", "Nb", "Nb", "Nb", "Nb", "Nb", "Nb", "B", "B", "B", "B", "B", "B", "B", "B", "B", "B", "B", "B", "B", "B", "B", "B", "Nb", "Nb", "Nb", "Nb", "Nb", "Nb", "Nb", "Nb", "Nb", "Nb", "Nb", "Nb", "Nb", "Nb", "Nb", "Nb", "B", "B", "B", "B", "B", "B", "B", "B", "B", "B", "B", "B", "B", "B", "B", "B", "Nb", "Nb", "Nb", "Nb", "Nb", "Nb", "Nb", "Nb", "La", "La", "La", "La", "La", "La", "La", "La", "La", "La", "La", "La", "La", "La", "La", "La", "La", "La", "La", "La", "La", "La", "La", "La", "La", "La", "La", "La"], "positions_angstrom": [[9.879, -3.955, 5.5], [6.586, -3.955, 5.5], [3.293, -3.955, 5.5], [9.879, -7.118, 5.5], [6.586, -7.118, 5.5], [3.293, -0.792, 5.5], [0.0, -0.792, 5.5], [0.0, -3.955, 5.5], [8.233, -5.536, 6.255], [4.94, -5.536, 6.255], [1.646, -5.536, 6.255], [8.233, -2.373, 6.255], [4.94, -2.373, 6.255], [1.646, -2.373, 6.255], [11.526, -5.536, 6.255], [11.526, -8.698, 6.255], [8.233, -3.954, 7.205], [4.94, -3.954, 7.205], [1.647, -3.954, 7.205], [8.233, -7.117, 7.205], [4.94, -7.117, 7.205], [1.647, -0.791, 7.205], [11.526, -3.954, 7.205], [11.526, -7.117, 7.205], [9.879, -5.535, 7.985], [6.586, -5.535, 7.985], [3.293, -5.535, 7.985], [9.879, -2.372, 7.985], [6.586, -2.372, 7.985], [3.293, -2.372, 7.985], [0.0, -2.372, 7.985], [0.0, -5.535, 7.985], [8.224, -3.951, 9.808], [4.931, -3.951, 9.838], [1.653, -3.95, 9.846], [8.229, -7.114, 9.838], [4.935, -7.112, 9.846], [1.657, -0.788, 9.838], [11.536, -3.95, 9.808], [11.531, -7.114, 9.838], [9.88, -5.531, 10.581], [6.581, -5.532, 10.608], [3.293, -5.532, 10.635], [9.88, -2.37, 10.584], [6.58, -2.369, 10.606], [3.294, -2.369, 10.635], [0.006, -2.369, 10.608], [0.007, -5.532, 10.606], [9.88, -3.95, 11.513], [6.591, -3.95, 11.561], [3.294, -3.949, 11.607], [9.88, -7.114, 11.588], [6.585, -7.113, 11.593], [3.293, -0.786, 11.608], [-0.004, -0.786, 11.561], [0.002, -3.95, 11.593], [8.243, -5.527, 12.332], [4.953, -5.524, 12.381], [1.634, -5.537, 12.38], [8.24, -2.373, 12.331], [4.955, -2.375, 12.381], [1.637, -2.361, 12.381], [11.518, -5.527, 12.332], [11.522, -8.699, 12.331], [6.43, -7.105, 14.81], [3.667, -10.265, 14.802], [2.912, -7.096, 14.807], [9.872, -7.029, 14.741], [7.412, -10.255, 14.811], [13.324, -13.422, 14.803], [12.33, -10.241, 14.819], [5.946, -8.873, 17.981], [4.393, -5.656, 18.03], [2.159, -8.819, 18.023], [9.845, -8.772, 17.784], [8.036, -12.067, 18.114], [13.786, -8.868, 17.969], [11.694, -12.057, 18.106], [6.114, -12.181, 20.782], [4.232, -9.018, 20.782], [2.351, -5.855, 20.782], [9.878, -12.181, 20.782], [7.996, -9.018, 20.782], [13.641, -12.181, 20.782], [11.76, -9.018, 20.782], [6.114, -7.964, 23.802], [4.232, -11.126, 23.802], [2.351, -7.964, 23.802], [9.878, -7.964, 23.802], [7.996, -11.126, 23.802], [13.641, -14.29, 23.802], [11.76, -11.126, 23.802]]}, "structure_relaxed_by_DFT": {"cell_angstrom": [[0.0, -6.326, 0.0], [13.172, -3.163, 0.0], [0.0, 0.0, 29.302]], "elements": ["Nb", "Nb", "Nb", "Nb", "Nb", "Nb", "Nb", "Nb", "B", "B", "B", "B", "B", "B", "B", "B", "B", "B", "B", "B", "B", "B", "B", "B", "Nb", "Nb", "Nb", "Nb", "Nb", "Nb", "Nb", "Nb", "Nb", "Nb", "Nb", "Nb", "Nb", "Nb", "Nb", "Nb", "B", "B", "B", "B", "B", "B", "B", "B", "B", "B", "B", "B", "B", "B", "B", "B", "Nb", "Nb", "Nb", "Nb", "Nb", "Nb", "Nb", "Nb", "La", "La", "La", "La", "La", "La", "La", "La", "La", "La", "La", "La", "La", "La", "La", "La", "La", "La", "La", "La", "La", "La", "La", "La", "La", "La", "La", "La"], "positions_angstrom": [[9.879, -3.955, 5.5], [6.586, -3.955, 5.5], [3.293, -3.955, 5.5], [9.879, -7.118, 5.5], [6.586, -7.118, 5.5], [3.293, -0.792, 5.5], [0.0, -0.792, 5.5], [0.0, -3.955, 5.5], [8.233, -5.536, 6.255], [4.94, -5.536, 6.255], [1.646, -5.536, 6.255], [8.233, -2.373, 6.255], [4.94, -2.373, 6.255], [1.646, -2.373, 6.255], [11.526, -5.536, 6.255], [11.526, -8.698, 6.255], [8.233, -3.954, 7.205], [4.94, -3.954, 7.205], [1.647, -3.954, 7.205], [8.233, -7.117, 7.205], [4.94, -7.117, 7.205], [1.647, -0.791, 7.205], [11.526, -3.954, 7.205], [11.526, -7.117, 7.205], [9.879, -5.535, 7.985], [6.586, -5.535, 7.985], [3.293, -5.535, 7.985], [9.879, -2.372, 7.985], [6.586, -2.372, 7.985], [3.293, -2.372, 7.985], [0.0, -2.372, 7.985], [0.0, -5.535, 7.985], [8.227, -3.957, 9.835], [4.936, -3.959, 9.866], [1.648, -3.959, 9.875], [8.234, -7.122, 9.87], [4.938, -7.122, 9.875], [1.65, -0.796, 9.867], [11.531, -3.958, 9.835], [11.525, -7.121, 9.87], [9.879, -5.532, 10.592], [6.584, -5.538, 10.619], [3.293, -5.54, 10.647], [9.88, -2.383, 10.591], [6.588, -2.38, 10.623], [3.294, -2.378, 10.647], [0.001, -2.375, 10.619], [-0.002, -5.543, 10.624], [9.879, -3.958, 11.522], [6.594, -3.957, 11.58], [3.292, -3.959, 11.619], [9.879, -7.125, 11.614], [6.594, -7.124, 11.614], [3.296, -0.796, 11.62], [-0.008, -0.795, 11.581], [-0.008, -3.96, 11.614], [8.247, -5.537, 12.342], [4.958, -5.537, 12.387], [1.627, -5.544, 12.392], [8.256, -2.385, 12.353], [4.96, -2.382, 12.392], [1.63, -2.374, 12.386], [11.508, -5.537, 12.343], [11.503, -8.711, 12.355], [6.428, -7.154, 14.785], [3.708, -10.301, 14.774], [2.88, -7.135, 14.772], [9.882, -7.05, 14.815], [7.511, -10.309, 14.734], [13.338, -13.472, 14.775], [12.266, -10.306, 14.733], [6.087, -9.466, 18.088], [4.301, -6.244, 18.07], [2.302, -9.408, 18.046], [9.887, -9.443, 18.011], [8.029, -12.582, 18.102], [13.676, -9.426, 18.096], [11.768, -12.565, 18.114], [6.118, -11.576, 21.073], [4.236, -8.413, 21.073], [2.354, -5.25, 21.073], [9.881, -11.576, 21.073], [7.999, -8.413, 21.073], [13.645, -11.576, 21.073], [11.763, -8.413, 21.073], [6.118, -7.358, 24.093], [4.236, -10.521, 24.093], [2.354, -7.358, 24.093], [9.881, -7.358, 24.093], [7.999, -10.521, 24.093], [13.645, -13.684, 24.093], [11.763, -10.521, 24.093]]}, "work_of_adhesion_is_capped": "The calculated work to part is larger than the metal's own work of cohesion, so the work of adhesion is the latter. The work to part is the interface's, and a margin of under about 0.1 J/m² doesn't settle which would break first.", "run_times": ["search of a film's placings with PET-MAD (92 atoms): 58 s on 16 vCPUs (AMD EPYC).", "r²SCAN+rVV10 relaxation of a slab, 5 runs (28 to 92 atoms): 46 to 912 s each on 16 vCPUs (Intel Xeon)."]}